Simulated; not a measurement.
{"material": "amorphous SiO₂/largely crystalline HfO₂ with an oxide layer of 75% Yb and 25% Ba", "family": "dipole layers between amorphous silica and largely crystalline hafnia", "design": {"dopant": "Ba", "codopant": "Yb", "share": 75}, "added_cations_1e14_per_cm2": {"Ba": 1.81, "Yb": 5.44}, "method": "Learned potentials made this structure. NEP89 quenched the two films, and PET-MAD relaxed them, and then, with every mass set to 25 u, melted the middle of the stack at 5000 K, held it at 3200 K for 4.5 ps, cooled it to 1400 K in 9 ps and then to 100 K, and relaxed it. r²SCAN in VASP at 420 eV (PAW, Γ point, dipole correction) then relaxed it for up to 12 steps, towards 0.12 eV/Å. Atoms tagged 0 stayed where the potentials put them, and those tagged 2 moved as one body. A threshold shift is the vacuum step of a blank, which is the same stack with a layer of HfO₂, less this stack's. The learned potential is poor for open 4f shells, so it melted Lu in place of Yb, and only the DFT relaxation tells the two apart. There Yb is trivalent, with its 4f electrons held in the core, so their levels are left out of the gap. Our DFT code has no PAW file of Eu, Gd or Yb with 4f in the core, so VASP calculated these cells. The undoped ones are our DFT code's.", "check_against_measurements": "This method missed its check: for six elements, differences between mean shifts were 0.32 V off, where 0.25 was allowed and predicting no change gives 0.44. That supports a large change's direction, and not its size. The other quantities are unchecked. No measured shift was compared for Ba. No measured shift was compared for Yb.", "limits": "There is no silicon channel, gate metal or fixed charge, and the layer was put at the interface by hand. The potentials have no explicit long-range electrostatics. PET-MAD's energies favour large dipoles more than r²SCAN's do, so it probably exaggerates differences between layers. The slab's free faces can set its gap. The melt's height is fixed by an assumed volume for each oxide, which the added thickness mostly repeats.", "note": "This is one small glass. Its step scatters from glass to glass by 0.6 to 1.2 V, depending on the layer, so only the mean of many is a prediction. A state's shares are of its weight inside VASP's PAW spheres, and another division would give other shares.", "zero_of_the_shifts": "The blank only adds HfO₂ to HfO₂, which should shift nothing, yet its vacuum step lies 0.26 ± 0.05 V from that of the stack with no layer, for an unknown cause. So the zero of these shifts is unsure by about that much, and those from the blank were mostly more negative than the measured ones.", "threshold_shift_of_all_cells_V": {"mean": -0.688, "standard_error": 0.084, "cells": 128, "mean_from_the_stack_with_no_layer": -0.423}, "r2SCAN": {"vacuum_step_hafnia_less_silica_eV": -1.115, "slab_gap_eV": 4.359, "highest_filled_state_shares": {"Si": 0.0, "O": 0.91, "Hf": 0.05, "Ba": 0.0, "Yb": 0.03}, "lowest_empty_state_shares": {"Si": 0.05, "O": 0.24, "Hf": 0.12, "Ba": 0.01, "Yb": 0.59}, "threshold_shift_V": -0.717, "largest_force_left_eV_per_angstrom": 0.186, "dopants": {"Ba": {"effective_coordination_number": 5.95, "oxygen_bond_angstrom": 2.741, "share_of_its_oxygens_on_Si": 0.46, "share_of_its_oxygens_on_Hf": 0.62}, "Yb": {"effective_coordination_number": 4.6, "oxygen_bond_angstrom": 2.145, "share_of_its_oxygens_on_Si": 0.45, "share_of_its_oxygens_on_Hf": 0.55}}, "Si_O_Si_bridges": 41, "oxygens_on_one_Si": 14, "O_O_bonds": 0}, "structure_from_the_learned_potentials": {"cell_angstrom": [10.5, 10.5, 29.0], "elements": "Si O O O O Si O Si O O O O O O O O Si O O O O Si Si O Si Si Si Si O O O O O O O O O Si O O O Si Si O O O Si O Si Si Si Si O O Si O O O O O O O Si Si O O Si Si O Si O O Hf O O O Hf O O Hf O Hf Hf Hf O O O Hf Hf Hf O O O O O O O O O O O Hf O Hf Hf O O O Hf Hf O Hf O Hf O O O O O Hf Hf O O O O O Hf O O O O Hf Hf O Hf O O O O O O O Hf Hf O O Ba O O O Yb O Yb Yb O O Ba O Yb O Yb O Yb", "tags": "1111100110011010000000000111011101111111110010011001101101101011000000012121111111212112121212121221222211211111112122222122211122122111222212221111111111111111111", "positions_angstrom": [[1.351, 9.583, 11.322], [6.1, 3.452, 11.142], [8.035, 9.843, 12.914], [10.439, 9.948, 12.072], [4.122, 0.063, 10.228], [8.188, 0.898, 6.667], [1.486, 5.811, 5.018], [1.029, 2.406, 14.563], [9.634, 6.952, 11.078], [5.612, 6.841, 7.014], [10.018, 4.666, 8.277], [8.754, 1.192, 11.068], [8.5, 6.87, 13.54], [2.063, 1.444, 7.638], [8.732, 9.252, 10.235], [3.98, 1.221, 5.689], [5.26, 0.381, 6.26], [0.76, 6.857, 7.333], [5.217, 0.581, 7.86], [10.128, 4.132, 5.771], [8.543, 2.496, 6.993], [6.962, 6.324, 7.813], [1.515, 7.2, 5.927], [6.756, 0.891, 5.855], [4.861, 9.972, 8.968], [0.695, 6.568, 11.017], [9.359, 2.368, 10.138], [2.2, 2.236, 19.152], [9.312, 0.175, 5.692], [10.25, 3.388, 11.02], [8.01, 5.097, 11.426], [1.515, 7.958, 11.226], [3.102, 7.544, 6.141], [1.972, 1.181, 14.939], [7.599, 9.753, 16.087], [5.076, 1.926, 13.059], [6.262, 9.404, 9.58], [6.19, 3.046, 12.731], [1.415, 10.356, 9.903], [10.327, 1.719, 9.013], [6.597, 5.411, 9.16], [8.643, 2.982, 14.31], [1.259, 4.335, 5.731], [4.125, 8.691, 8.275], [1.307, 5.858, 9.681], [7.865, 5.227, 6.947], [2.407, 1.551, 6.007], [6.891, 7.464, 11.711], [8.253, 6.627, 11.942], [0.943, 5.465, 8.154], [9.067, 4.085, 7.026], [7.723, 9.164, 8.975], [7.83, 3.353, 15.647], [0.387, 9.993, 7.557], [8.899, 10.154, 11.559], [0.901, 2.948, 19.853], [1.448, 0.438, 5.312], [9.872, 1.85, 14.667], [9.567, 4.141, 13.586], [7.754, 7.709, 8.246], [8.12, 3.236, 9.551], [8.077, 10.421, 8.012], [7.161, 4.353, 10.276], [0.242, 3.984, 12.416], [0.643, 8.482, 5.374], [5.111, 9.277, 5.935], [0.287, 9.986, 5.934], [4.492, 8.036, 6.819], [2.027, 2.975, 5.274], [0.948, 0.635, 8.558], [1.867, 4.512, 7.234], [6.162, 4.36, 13.649], [8.549, 9.727, 22.444], [5.53, 6.669, 14.985], [4.668, 9.72, 23.93], [8.762, 2.793, 20.245], [5.138, 0.923, 19.801], [8.858, 1.025, 18.112], [0.94, 5.097, 18.033], [6.24, 4.855, 15.563], [0.24, 8.996, 15.018], [7.554, 6.232, 18.322], [0.714, 0.965, 23.541], [2.69, 9.704, 18.402], [7.434, 0.978, 22.161], [3.59, 4.841, 18.443], [6.185, 7.942, 17.954], [5.965, 0.973, 23.554], [7.629, 9.788, 18.104], [3.306, 6.211, 22.45], [3.677, 9.678, 20.298], [1.859, 9.713, 23.968], [8.783, 6.241, 20.214], [4.668, 6.214, 23.932], [6.14, 6.2, 19.913], [1.86, 6.21, 23.968], [3.972, 0.722, 18.246], [7.113, 6.226, 23.982], [1.863, 2.711, 23.968], [3.615, 6.283, 20.404], [4.718, 4.47, 21.966], [0.716, 7.963, 23.545], [4.714, 0.968, 21.969], [0.715, 4.463, 23.544], [2.68, 4.351, 16.646], [8.818, 4.483, 18.301], [4.671, 2.722, 23.923], [6.086, 2.779, 19.974], [10.228, 4.6, 19.734], [5.131, 7.997, 19.894], [3.721, 7.912, 18.464], [7.597, 2.786, 18.534], [0.822, 6.274, 20.259], [2.25, 6.434, 18.821], [9.961, 0.977, 21.957], [7.687, 6.07, 16.364], [9.965, 7.972, 21.961], [4.718, 7.962, 21.972], [9.918, 9.726, 23.915], [5.965, 4.473, 23.556], [8.551, 6.226, 22.45], [6.28, 4.423, 17.988], [7.436, 7.974, 22.164], [7.114, 2.724, 23.976], [7.111, 9.724, 23.973], [9.04, 9.682, 20.22], [4.981, 4.545, 19.786], [6.29, 9.71, 19.842], [2.187, 0.963, 22.153], [9.919, 6.221, 23.923], [3.162, 9.443, 16.414], [8.549, 2.727, 22.445], [3.304, 9.714, 22.451], [3.469, 2.543, 20.183], [10.004, 7.896, 19.858], [1.543, 0.699, 19.173], [9.963, 4.475, 21.96], [2.192, 7.961, 22.16], [7.436, 4.48, 22.166], [2.188, 4.462, 22.155], [2.375, 2.63, 17.627], [9.922, 2.723, 23.917], [5.967, 7.97, 23.559], [3.304, 2.714, 22.446], [1.142, 8.345, 18.728], [0.918, 5.454, 12.226], [4.884, 1.236, 15.864], [2.696, 6.424, 16.54], [2.427, 10.07, 12.432], [1.239, 2.847, 13.006], [10.055, 1.077, 19.836], [1.183, 3.773, 15.391], [4.458, 0.126, 12.235], [6.574, 8.064, 13.675], [6.425, 1.095, 18.08], [4.778, 9.363, 13.928], [10.112, 6.327, 15.541], [7.642, 2.334, 13.218], [4.443, 7.71, 16.428], [8.812, 7.958, 18.208], [2.142, 9.648, 14.57], [4.463, 3.904, 15.885], [9.127, 10.215, 14.751]]}, "structure_after_r2SCAN": {"cell_angstrom": [10.5, 10.5, 29.0], "elements": "Si O O O O Si O Si O O O O O O O O Si O O O O Si Si O Si Si Si Si O O O O O O O O O Si O O O Si Si O O O Si O Si Si Si Si O O Si O O O O O O O Si Si O O Si Si O Si O O Hf O O O Hf O O Hf O Hf Hf Hf O O O Hf Hf Hf O O O O O O O O O O O Hf O Hf Hf O O O Hf Hf O Hf O Hf O O O O O Hf Hf O O O O O Hf O O O O Hf Hf O Hf O O O O O O O Hf Hf O O Ba O O O Yb O Yb Yb O O Ba O Yb O Yb O Yb", "tags": "1111100110011010000000000111011101111111110010011001101101101011000000012121111111212112121212121221222211211111112122222122211122122111222212221111111111111111111", "positions_angstrom": [[1.418, 9.666, 11.345], [6.322, 3.455, 11.211], [8.057, 9.95, 12.784], [10.471, 10.061, 12.055], [4.129, 0.088, 10.222], [8.188, 0.898, 6.667], [1.486, 5.811, 5.018], [1.38, 2.606, 14.483], [9.749, 6.997, 10.786], [5.612, 6.841, 7.014], [10.018, 4.666, 8.277], [8.756, 1.279, 10.995], [8.772, 7.066, 13.292], [2.063, 1.444, 7.638], [8.794, 9.305, 10.174], [3.98, 1.221, 5.689], [5.26, 0.381, 6.26], [0.76, 6.857, 7.333], [5.217, 0.581, 7.86], [10.128, 4.132, 5.771], [8.543, 2.496, 6.993], [6.962, 6.324, 7.813], [1.515, 7.2, 5.927], [6.756, 0.891, 5.855], [4.861, 9.972, 8.968], [0.808, 6.647, 10.917], [9.412, 2.446, 10.084], [2.84, 2.651, 18.967], [9.312, 0.175, 5.692], [10.314, 3.434, 10.99], [8.174, 5.158, 11.338], [1.581, 8.045, 11.221], [3.102, 7.544, 6.141], [2.332, 1.372, 14.79], [8.076, 10.092, 15.884], [5.377, 1.955, 13.073], [6.27, 9.425, 9.586], [6.524, 3.054, 12.792], [1.437, 10.397, 9.907], [10.349, 1.746, 8.974], [6.599, 5.422, 9.164], [8.946, 3.081, 14.396], [1.259, 4.335, 5.731], [4.125, 8.691, 8.275], [1.44, 5.876, 9.633], [7.865, 5.227, 6.947], [2.407, 1.551, 6.007], [7.042, 7.51, 11.521], [8.43, 6.713, 11.74], [0.943, 5.465, 8.154], [9.067, 4.085, 7.026], [7.728, 9.166, 8.966], [8.209, 3.486, 15.774], [0.387, 9.993, 7.557], [8.942, 10.248, 11.458], [1.534, 3.392, 19.625], [1.448, 0.438, 5.312], [10.246, 2.028, 14.686], [9.744, 4.254, 13.566], [7.754, 7.709, 8.246], [8.182, 3.302, 9.473], [8.077, 10.421, 8.012], [7.256, 4.399, 10.256], [0.36, 4.077, 12.347], [0.643, 8.482, 5.374], [5.111, 9.277, 5.935], [0.287, 9.986, 5.934], [4.492, 8.036, 6.819], [2.027, 2.975, 5.274], [0.948, 0.635, 8.558], [1.867, 4.512, 7.234], [6.62, 4.382, 13.682], [9.253, 10.15, 22.192], [5.945, 6.873, 14.884], [5.373, 10.143, 23.678], [9.404, 3.222, 19.965], [5.818, 1.33, 19.588], [9.445, 1.408, 17.866], [1.502, 5.502, 17.799], [6.672, 5.137, 15.525], [0.58, 9.156, 14.852], [8.143, 6.663, 18.081], [1.419, 1.388, 23.289], [3.288, 10.11, 18.32], [8.138, 1.401, 21.908], [4.12, 5.242, 18.216], [6.751, 8.298, 17.71], [6.67, 1.396, 23.302], [8.216, 10.207, 17.872], [4.011, 6.634, 22.198], [4.356, 10.061, 20.103], [2.564, 10.136, 23.716], [9.41, 6.652, 19.979], [5.373, 6.637, 23.679], [6.762, 6.574, 19.66], [2.565, 6.633, 23.716], [4.545, 1.158, 18.142], [7.818, 6.649, 23.73], [2.568, 3.134, 23.715], [4.26, 6.7, 20.158], [5.423, 4.893, 21.714], [1.421, 8.386, 23.293], [5.419, 1.391, 21.717], [1.42, 4.886, 23.292], [3.105, 4.75, 16.461], [9.378, 4.907, 18.062], [5.376, 3.145, 23.671], [6.723, 3.2, 19.673], [10.815, 5.002, 19.49], [5.761, 8.367, 19.64], [4.307, 8.309, 18.254], [8.208, 3.183, 18.2], [1.428, 6.673, 20.014], [2.845, 6.845, 18.606], [10.666, 1.4, 21.705], [8.215, 6.375, 16.13], [10.67, 8.395, 21.709], [5.423, 8.386, 21.72], [10.623, 10.15, 23.663], [6.67, 4.896, 23.304], [9.256, 6.649, 22.198], [6.79, 4.834, 17.723], [8.141, 8.398, 21.912], [7.819, 3.147, 23.724], [7.816, 10.147, 23.721], [9.689, 10.095, 20.0], [5.57, 4.937, 19.515], [6.923, 10.086, 19.578], [2.892, 1.386, 21.901], [10.624, 6.644, 23.671], [3.644, 9.897, 16.344], [9.254, 3.15, 22.193], [4.009, 10.137, 22.199], [4.124, 3.007, 19.969], [10.605, 8.304, 19.622], [2.173, 1.12, 19.054], [10.668, 4.898, 21.708], [2.896, 8.384, 21.908], [8.14, 4.903, 21.913], [2.892, 4.885, 21.902], [2.966, 3.006, 17.417], [10.626, 3.146, 23.665], [6.672, 8.393, 23.306], [4.008, 3.138, 22.194], [1.745, 8.776, 18.556], [0.977, 5.573, 12.159], [5.234, 1.643, 15.784], [3.201, 6.848, 16.316], [2.521, 10.167, 12.415], [1.442, 3.001, 12.896], [10.664, 1.508, 19.583], [1.612, 4.002, 15.248], [4.581, 0.224, 12.204], [6.829, 8.179, 13.459], [7.01, 1.471, 17.846], [4.913, 9.376, 13.875], [10.55, 6.546, 15.238], [7.951, 2.3, 13.364], [4.938, 8.146, 16.195], [9.381, 8.36, 17.99], [2.511, 9.798, 14.58], [4.865, 4.254, 15.732], [9.498, 10.39, 14.438]]}, "run_times": ["melt and quench of 2 cells with the learned potential PET-MAD, 64 runs (163 atoms): 3,443 to 9,035 s each on 4 vCPUs (AMD EPYC, Intel Xeon).", "r²SCAN relaxation in VASP, 128 runs (163 atoms): 1,469 to 5,126 s each on 16 vCPUs (AMD EPYC, Intel Xeon).", "HSE06 single point in VASP, 4 runs (163 atoms): 1,320 to 2,649 s each on 16 vCPUs (AMD EPYC, Intel Xeon)."]}